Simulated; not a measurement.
{"material": "In(101) on MgO(001) (rock salt structure)", "family": "metal films on oxides and halides", "design": {"metal": "In(101)", "substrate": "MgO(001)"}, "interface": "In(101) on MgO(001) (rock salt structure)", "metal_structure": "body-centred tetragonal", "model": "A clean film on a clean face, at 0 K. It is strained to a common cell with at least six of its atoms to a layer, and never to a smaller one or a multiple of that, even where the two lattices match, so it usually meets the face at many different sites. The work of adhesion is the work to part them, or twice the metal's surface energy if that is less. The contact angle follows from it by the Young–Dupré equation.", "method": "r²SCAN+rVV10 with PAW, in the DFT code. The learned potential PET-MAD searched for the face's reconstruction and the film's placing, and DFT relaxed the lowest that it found, with the ceramic's lower half held and the film's outer layers rigid. There is no dipole correction. Each material's crystal, the ceramic's surface energy and the metal's were calculated once beforehand, and aren't among this design's timed runs. The crystals are from the DFT code, and a surface energy whose method isn't given above is from the DFT code.", "check_against_measurements": {"summary": "The work of adhesion was compared with published wetting, mostly read at second hand (Harding 1970, Ogino 1973, Li 1992, Gladkikh 2015, and others). Nearly all is of liquid drops, whose works were divided by 0.78, the median ratio of the liquids' measured tensions to the calculated surface energies. On 46 pairs, changes were 0.73 J/m² off, against 0.84 for predicting none, but changes of substrate alone were no better than predicting none, and Fe, Co and Ni on silica came out about 1 J/m² too low. So the least change is supported only for a change of metal. A single contact angle, fitted to all pairs, does better, at 0.60. Pairs that reacted in the laboratory were left out, though some are allowed here, such as Ti on MgO. The angle was not scored, and the height and the barrier are unchecked. Three pairs that were found later, on Y₂O₃ and BaTiO₃, were missed by 0.4 to 0.6 J/m², and leave those figures nearly as they are. Only 16 of the listed crystals were compared, so the rest are unchecked, as are films of Sb, Bi and compounds.", "properties": {"work of adhesion": {"bar": "missed, with an error in a change of 0.73 J/m² where at most 0.45 was allowed, and 73% of signs right where 80% were needed", "least_change_taken_as_resolved": "0.8 J/m²"}}, "failed": {"a work of adhesion's change between two substrates": "an error in a change of 0.68 J/m², against a bar of 0.45 and 0.60 for predicting no change"}}, "work_of_adhesion_J_per_m2": 0.47, "work_to_part_J_per_m2": 0.47, "work_to_part_before_sides_relax_J_per_m2": 0.51, "work_to_part_by_PET_MAD_J_per_m2": 0.14, "given_back_as_sides_relax_J_per_m2": {"film": 0.03, "ceramic": 0.01}, "contact_angle_degrees": 95, "metal_surface_energy_J_per_m2": 0.52, "ceramic_surface_energy_mean_of_both_faces_J_per_m2": 1.26, "first_layer_above_highest_ceramic_atom_angstrom": 3.01, "first_layer_to_nearest_ceramic_atom": {"In–O": {"least_angstrom": 2.8, "mean_angstrom": 3.15, "film_atoms": 11, "film_atoms_near_the_least": 6, "near_means_within_angstrom": 0.35}, "In–Mg": {"least_angstrom": 3.47, "mean_angstrom": 3.48, "film_atoms": 11, "film_atoms_near_the_least": 11, "near_means_within_angstrom": 0.35}}, "in_the_top_angstrom_of_a_cell_of_the_bare_face": "1 O and 1 Mg", "area_angstrom2": 105.6, "film_principal_strains": [0.0082, 0.0024], "angle_as_laid_between_film_shortest_in_plane_bond_and_face_shortest_repeat_degrees": 0.0, "k_mesh": [4, 2, 1], "electron_barrier_with_HSE06_edges_eV": 3.42, "ceramic_HSE06_gap_on_its_mesh_eV": 6.61, "barrier_range_over_the_middle_atoms_eV": 0.17, "barrier_definition": "The bulk's HSE06 conduction edge, lined up on the electrostatic potential at the slab's middle atoms, less the slab's r²SCAN+rVV10 Fermi level. The range is the span of those atoms' line-ups. That span is between single sites of a thin, relaxed slab, and isn't the mean's error. In 173 test designs the innermost atoms alone moved the mean by at most about 0.25 eV.", "structure_relaxed_by_PET_MAD": {"cell_angstrom": [[-5.933, 0.0, 0.0], [-2.966, -17.799, 0.0], [0.0, 0.0, 28.723]], "elements": ["O", "O", "O", "O", "O", "O", "O", "O", "O", "O", "O", "O", "Mg", "Mg", "Mg", "Mg", "Mg", "Mg", "Mg", "Mg", "Mg", "Mg", "Mg", "Mg", "O", "O", "O", "O", "O", "O", "O", "O", "O", "O", "O", "O", "Mg", "Mg", "Mg", "Mg", "Mg", "Mg", "Mg", "Mg", "Mg", "Mg", "Mg", "Mg", "O", "O", "O", "O", "O", "O", "O", "O", "O", "O", "O", "O", "Mg", "Mg", "Mg", "Mg", "Mg", "Mg", "Mg", "Mg", "Mg", "Mg", "Mg", "Mg", "O", "O", "O", "O", "O", "O", "O", "O", "O", "O", "O", "O", "Mg", "Mg", "Mg", "Mg", "Mg", "Mg", "Mg", "Mg", "Mg", "Mg", "Mg", "Mg", "In", "In", "In", "In", "In", "In", "In", "In", "In", "In", "In", "In", "In", "In", "In", "In", "In", "In", "In", "In", "In", "In", "In", "In", "In", "In", "In", "In", "In", "In", "In", "In", "In", "In", "In", "In", "In", "In", "In", "In", "In", "In", "In", "In"], "positions_angstrom": [[-4.45, -13.349, 5.5], [-4.45, -10.383, 5.5], [-4.45, -7.416, 5.5], [-4.45, -4.45, 5.5], [-4.45, -1.483, 5.5], [-7.416, -13.349, 5.5], [-7.416, -10.383, 5.5], [-1.483, -7.416, 5.5], [-1.483, -4.45, 5.5], [-1.483, -1.483, 5.5], [-4.45, -16.316, 5.5], [-7.416, -16.316, 5.5], [-5.933, -14.832, 5.54], [-5.933, -11.866, 5.54], [-5.933, -8.9, 5.54], [-5.933, -5.933, 5.54], [-5.933, -2.967, 5.54], [-2.966, -14.832, 5.54], [-2.966, -11.866, 5.54], [-2.966, -8.9, 5.54], [-2.966, -5.933, 5.54], [-2.966, -2.967, 5.54], [-2.966, -0.0, 5.54], [0.0, -0.0, 5.54], [-5.933, -14.832, 7.622], [-5.933, -11.866, 7.622], [-5.933, -8.899, 7.622], [-5.933, -5.933, 7.622], [-5.933, -2.966, 7.622], [-2.966, -14.832, 7.622], [-2.966, -11.866, 7.622], [-2.966, -8.899, 7.622], [-2.966, -5.933, 7.622], [-2.966, -2.966, 7.622], [-2.966, 0.0, 7.622], [0.0, 0.0, 7.622], [-4.45, -13.349, 7.622], [-4.45, -10.383, 7.622], [-4.45, -7.416, 7.622], [-4.45, -4.45, 7.622], [-4.45, -1.483, 7.622], [-7.416, -13.349, 7.622], [-7.416, -10.383, 7.622], [-1.483, -7.416, 7.622], [-1.483, -4.45, 7.622], [-1.483, -1.483, 7.622], [-4.45, -16.316, 7.622], [-7.416, -16.316, 7.622], [-4.451, -13.348, 9.726], [-4.449, -10.382, 9.725], [-4.446, -7.416, 9.725], [-4.446, -4.45, 9.726], [-4.447, -1.483, 9.725], [-7.413, -13.348, 9.726], [-7.414, -10.382, 9.725], [-1.484, -7.416, 9.725], [-1.485, -4.45, 9.725], [-1.485, -1.483, 9.726], [-4.452, -16.315, 9.726], [-7.413, -16.315, 9.725], [-5.933, -14.832, 9.732], [-5.932, -11.865, 9.731], [-5.932, -8.898, 9.731], [-5.932, -5.931, 9.731], [-5.932, -2.966, 9.732], [-2.966, -14.833, 9.732], [-2.965, -11.867, 9.732], [-2.966, -8.9, 9.73], [-2.966, -5.933, 9.731], [-2.967, -2.966, 9.732], [-2.967, 0.0, 9.732], [0.0, -0.0, 9.732], [-5.931, -14.83, 11.852], [-5.93, -11.863, 11.852], [-5.93, -8.897, 11.838], [-5.931, -5.933, 11.831], [-5.932, -2.967, 11.833], [-2.965, -14.832, 11.834], [-2.965, -11.866, 11.834], [-2.964, -8.901, 11.845], [-2.964, -5.934, 11.852], [-2.965, -2.967, 11.852], [-2.966, 0.001, 11.854], [0.001, 0.0, 11.83], [-4.445, -13.348, 11.841], [-4.446, -10.381, 11.84], [-4.449, -7.417, 11.841], [-4.452, -4.45, 11.845], [-4.452, -1.484, 11.844], [-7.418, -13.348, 11.845], [-7.415, -10.382, 11.84], [-1.479, -7.417, 11.839], [-1.479, -4.452, 11.839], [-1.479, -1.484, 11.841], [-4.446, -16.316, 11.841], [-7.418, -16.315, 11.843], [-11.795, -14.626, 15.075], [-8.79, -12.772, 15.213], [-11.762, -11.453, 15.065], [-11.825, -17.768, 15.071], [-8.828, -16.059, 15.231], [-11.804, -20.906, 15.081], [-8.834, -19.378, 15.24], [-11.747, -24.065, 15.078], [-14.715, -22.681, 15.234], [-8.774, -9.482, 15.123], [-14.702, -26.001, 15.161], [-10.438, -12.847, 17.879], [-7.451, -11.256, 17.853], [-10.418, -9.627, 17.865], [-10.441, -16.089, 17.892], [-13.381, -14.492, 17.866], [-10.44, -19.339, 17.895], [-13.389, -17.724, 17.862], [-10.432, -22.592, 17.887], [-13.377, -20.958, 17.872], [-10.421, -25.827, 17.87], [-13.377, -24.199, 17.858], [-12.061, -12.875, 20.524], [-9.094, -11.257, 20.524], [-12.061, -9.639, 20.524], [-12.061, -16.112, 20.524], [-9.094, -14.493, 20.524], [-12.061, -19.348, 20.524], [-9.094, -17.73, 20.524], [-12.061, -22.584, 20.524], [-9.094, -20.966, 20.524], [-12.061, -25.82, 20.524], [-15.027, -24.202, 20.524], [-10.88, -14.493, 23.223], [-7.913, -12.875, 23.223], [-10.88, -11.257, 23.223], [-10.88, -17.73, 23.223], [-7.913, -16.112, 23.223], [-10.88, -20.966, 23.223], [-13.846, -19.348, 23.223], [-10.88, -24.202, 23.223], [-13.846, -22.584, 23.223], [-7.913, -9.639, 23.223], [-13.846, -25.82, 23.223]]}, "structure_relaxed_by_DFT": {"cell_angstrom": [[-5.933, 0.0, 0.0], [-2.966, -17.799, 0.0], [0.0, 0.0, 28.723]], "elements": ["O", "O", "O", "O", "O", "O", "O", "O", "O", "O", "O", "O", "Mg", "Mg", "Mg", "Mg", "Mg", "Mg", "Mg", "Mg", "Mg", "Mg", "Mg", "Mg", "O", "O", "O", "O", "O", "O", "O", "O", "O", "O", "O", "O", "Mg", "Mg", "Mg", "Mg", "Mg", "Mg", "Mg", "Mg", "Mg", "Mg", "Mg", "Mg", "O", "O", "O", "O", "O", "O", "O", "O", "O", "O", "O", "O", "Mg", "Mg", "Mg", "Mg", "Mg", "Mg", "Mg", "Mg", "Mg", "Mg", "Mg", "Mg", "O", "O", "O", "O", "O", "O", "O", "O", "O", "O", "O", "O", "Mg", "Mg", "Mg", "Mg", "Mg", "Mg", "Mg", "Mg", "Mg", "Mg", "Mg", "Mg", "In", "In", "In", "In", "In", "In", "In", "In", "In", "In", "In", "In", "In", "In", "In", "In", "In", "In", "In", "In", "In", "In", "In", "In", "In", "In", "In", "In", "In", "In", "In", "In", "In", "In", "In", "In", "In", "In", "In", "In", "In", "In", "In", "In"], "positions_angstrom": [[-4.45, -13.349, 5.5], [-4.45, -10.383, 5.5], [-4.45, -7.416, 5.5], [-4.45, -4.45, 5.5], [-4.45, -1.483, 5.5], [-7.416, -13.349, 5.5], [-7.416, -10.383, 5.5], [-1.483, -7.416, 5.5], [-1.483, -4.45, 5.5], [-1.483, -1.483, 5.5], [-4.45, -16.316, 5.5], [-7.416, -16.316, 5.5], [-5.933, -14.832, 5.54], [-5.933, -11.866, 5.54], [-5.933, -8.9, 5.54], [-5.933, -5.933, 5.54], [-5.933, -2.967, 5.54], [-2.966, -14.832, 5.54], [-2.966, -11.866, 5.54], [-2.966, -8.9, 5.54], [-2.966, -5.933, 5.54], [-2.966, -2.967, 5.54], [-2.966, -0.0, 5.54], [0.0, -0.0, 5.54], [-5.933, -14.832, 7.622], [-5.933, -11.866, 7.622], [-5.933, -8.899, 7.622], [-5.933, -5.933, 7.622], [-5.933, -2.966, 7.622], [-2.966, -14.832, 7.622], [-2.966, -11.866, 7.622], [-2.966, -8.899, 7.622], [-2.966, -5.933, 7.622], [-2.966, -2.966, 7.622], [-2.966, 0.0, 7.622], [0.0, 0.0, 7.622], [-4.45, -13.349, 7.622], [-4.45, -10.383, 7.622], [-4.45, -7.416, 7.622], [-4.45, -4.45, 7.622], [-4.45, -1.483, 7.622], [-7.416, -13.349, 7.622], [-7.416, -10.383, 7.622], [-1.483, -7.416, 7.622], [-1.483, -4.45, 7.622], [-1.483, -1.483, 7.622], [-4.45, -16.316, 7.622], [-7.416, -16.316, 7.622], [-4.45, -13.35, 9.719], [-4.446, -10.383, 9.716], [-4.442, -7.415, 9.719], [-4.44, -4.448, 9.725], [-4.438, -1.483, 9.728], [-7.408, -13.35, 9.72], [-7.412, -10.383, 9.717], [-1.482, -7.415, 9.718], [-1.486, -4.448, 9.724], [-1.488, -1.483, 9.727], [-4.454, -16.317, 9.725], [-7.406, -16.317, 9.726], [-5.93, -14.829, 9.721], [-5.929, -11.864, 9.719], [-5.928, -8.9, 9.719], [-5.929, -5.936, 9.721], [-5.929, -2.969, 9.723], [-2.963, -14.829, 9.721], [-2.962, -11.864, 9.719], [-2.962, -8.901, 9.719], [-2.963, -5.936, 9.721], [-2.964, -2.969, 9.723], [-2.964, 0.001, 9.723], [0.004, 0.001, 9.723], [-5.926, -14.826, 11.862], [-5.925, -11.862, 11.835], [-5.925, -8.9, 11.818], [-5.927, -5.937, 11.811], [-5.928, -2.969, 11.809], [-2.961, -14.829, 11.81], [-2.959, -11.865, 11.817], [-2.958, -8.903, 11.832], [-2.958, -5.939, 11.857], [-2.96, -2.969, 11.88], [-2.96, 0.003, 11.887], [0.004, 0.002, 11.809], [-4.432, -13.339, 11.811], [-4.44, -10.38, 11.81], [-4.449, -7.423, 11.815], [-4.458, -4.459, 11.82], [-4.463, -1.486, 11.823], [-7.418, -13.34, 11.814], [-7.408, -10.383, 11.811], [-1.467, -7.425, 11.811], [-1.461, -4.459, 11.815], [-1.458, -1.485, 11.818], [-4.426, -16.307, 11.815], [-7.427, -16.307, 11.82], [-11.711, -14.591, 14.769], [-8.674, -12.69, 14.985], [-11.65, -11.386, 14.883], [-11.771, -17.735, 14.689], [-8.73, -15.985, 15.032], [-11.745, -20.86, 14.717], [-8.763, -19.281, 15.042], [-11.683, -24.012, 14.797], [-14.645, -22.587, 15.035], [-8.659, -9.421, 14.899], [-14.594, -25.905, 14.984], [-10.395, -12.898, 17.602], [-7.394, -11.236, 17.604], [-10.365, -9.649, 17.596], [-10.426, -16.136, 17.605], [-13.325, -14.476, 17.588], [-10.431, -19.364, 17.611], [-13.326, -17.713, 17.576], [-10.412, -22.586, 17.614], [-13.325, -20.945, 17.577], [-10.383, -25.806, 17.611], [-13.326, -24.192, 17.586], [-12.201, -12.913, 20.137], [-9.235, -11.295, 20.137], [-12.201, -9.677, 20.137], [-12.201, -16.149, 20.137], [-9.235, -14.531, 20.137], [-12.201, -19.385, 20.137], [-9.235, -17.767, 20.137], [-12.201, -22.621, 20.137], [-9.235, -21.003, 20.137], [-12.201, -25.857, 20.137], [-15.168, -24.239, 20.137], [-11.02, -14.531, 22.836], [-8.054, -12.913, 22.836], [-11.02, -11.295, 22.836], [-11.02, -17.767, 22.836], [-8.054, -16.149, 22.836], [-11.02, -21.003, 22.836], [-13.987, -19.385, 22.836], [-11.02, -24.239, 22.836], [-13.987, -22.621, 22.836], [-8.054, -9.677, 22.836], [-13.987, -25.857, 22.836]]}, "run_times": ["search of a film's placings with PET-MAD (140 atoms): 65 s on 16 vCPUs (AMD EPYC).", "r²SCAN+rVV10 relaxation of a slab, 5 runs (44 to 140 atoms): 53 to 420 s each on 16 vCPUs (AMD EPYC, Intel Xeon).", "r²SCAN+rVV10 relaxation of a joined cell (140 atoms): 217 s on 16 vCPUs (AMD EPYC).", "r²SCAN+rVV10 relaxation of a bare slab, 2 runs (96 atoms): 122 to 214 s each on 16 vCPUs (AMD EPYC, Intel Xeon).", "r²SCAN+rVV10 relaxation of a bare film in the DFT code, 2 runs (44 atoms): 80 to 283 s each on 16 vCPUs (AMD EPYC).", "r²SCAN+rVV10 single point of a crystal (2 atoms): 12 s on 16 vCPUs (Intel Xeon).", "HSE06 single point of a crystal (2 atoms): 19 s on 16 vCPUs (Intel Xeon).", "r²SCAN+rVV10 single point of a joined cell (140 atoms): 87 s on 16 vCPUs (AMD EPYC)."]}